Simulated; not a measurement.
{"formula": "Zn2Ga6Sn", "space_group": "C2/m", "property": "Bader charges", "method": {"name": "r²SCAN, with Bader's analysis of the density", "program": "our DFT code", "known_error": "In our tests on over 100 crystals, our DFT code's and VASP's mean charges of an element differed by 0.01 e in the median, and by about 0.3 e at most, in perchlorates, where our DFT code's match a calculation with all the electrons."}, "notes": ["A Bader charge is not an oxidation state: in a salt it's usually smaller, and in an alloy it also counts how the atoms share the space.", "Our own script averages the atoms' charges, and gives any maximum of the density on a bond between two like atoms of a non-metal or metalloid to those atoms.", "Electrons between the atoms, as in an electride, count as an atom's unless the density has a maximum there.", "The values leave out spin–orbit coupling.", "The remaining notes are on the crystal's structure and ground state.", "r²SCAN puts grey tin, the reference for Sn, about 0.1 eV per atom too far below white tin, the metal (against the real difference in Mehl et al., arXiv:2010.07168). So a metal's formation energy can be about 0.1 eV too high for each Sn atom, as our fit to measured intermetallics also finds, with a wide scatter. That changes its energy above the hull only where elemental Sn is a competing phase."], "values": {"mean_charges_e": {"Zn": 0.08, "Ga": -0.06, "Sn": 0.19}, "mean_basin_volumes_Å3": {"Zn": 15.5, "Ga": 18.4, "Sn": 25.4}}, "structure": {"cell": {"a": 4.218, "b": 12.578, "c": 6.494, "beta": 104.21}, "sites": [["Zn", "4g", 0, 0.1796, 0], ["Ga", "4i", 0.3072, 0, 0.134], ["Ga", "8j", 0.0736, 0.3203, 0.3151], ["Sn", "2c", 0, 0, 0.5]], "relaxed_in": "r²SCAN", "starting_structure": "a calculated one from the Alexandria database"}, "ground_state": {"method": "r²SCAN", "program": "our DFT code", "energy_above_hull_meV_per_atom": 85, "magnetic_order": "none"}, "run_times": {"this_property": ["Our DFT code, r²SCAN single point with Bader charges (9 atoms, 560 k-points): 21 s on 16 vCPUs (AMD EPYC)."]}}